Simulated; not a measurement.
{"formula": "AlSiO3(OH)", "space_group": "P2_1/c", "property": "lattice thermal conductivity", "of": {"temperature_K": 600}, "method": {"name": "the phonons' Boltzmann equation with three-phonon, four-phonon and isotope scattering, and wave-like tunnelling between branches, on forces from r²SCAN", "program": "The DFT code, phono3py 4.13 and FourPhonon 1.3, with our own scripts for the force constants", "known_error": "In our test of r²SCAN near 300 K on 44 crystals that are bonded in three dimensions, it lay typically 13% above single crystals' measured values and 50% above polycrystals', and one in ten was off by a factor of 2. None of those was a metal or a magnet, or held hydrogen."}, "notes": ["The conductivity is a mean over directions, for the perfect lattice as it is at 0 K, whether or not that survives to this temperature.", "The force constants were fitted to the forces in 70 randomly displaced supercells, with Born charges found by perturbation theory with r²SCAN.", "The strongest bonds set the cubic forces' share, which says little of a loosely held atom.", "The carriers' medians are weighted by the heat that each mode carries, and that of the free path needn't be the product of the other two. These medians follow whichever modes still carry the heat, so more scattering can raise them.", "Branches are counted from the lowest at each wavevector.", "The phonons' mesh has 225 wavevectors, and a listed mode's share of the heat is that of all its equivalent wavevectors together. The modes nearest Γ also stand for the longer waves that the mesh misses, so their shares, and those of the lowest frequencies, depend on the mesh. The four-phonon rates are sampled at random, so the lifetime and share of a mode that is scattered mostly that way can be far off.", "Tunnelling between branches is in the conductivity, and is left out of the shares of the heat and of the medians.", "Hydrogen's zero-point motion is large, and its effect on the force constants is left out. In our test, r²SCAN gave LiH 1.5 times its measured conductivity, and NaH 3 times a pressed pellet's.", "An element's sites are numbered in the order in which the structure lists them.", "Wavevectors q are in the reciprocal axes of the conventional cell.", "The remaining notes are on the crystal's structure and ground state.", "The measured crystal that matches it was made under high pressure, and may be only metastable at normal pressure.", "The gap in r²SCAN is typically 20 to 30% too narrow, by our tests."], "structure": {"cell": {"a": 7.002, "b": 4.373, "c": 9.185, "beta": 129.99}, "sites": [["Al", "4e", 0.1397, 0.029, 0.4353], ["H", "4e", 0.1373, 0.5359, 0.6878], ["Si", "4e", 0.4076, 0.0265, 0.8199], ["O", "4e", 0.1307, 0.7037, 0.7592], ["O", "4e", 0.1376, 0.1945, 0.6243], ["O", "4e", 0.3734, 0.1886, 0.9796], ["O", "4e", 0.3938, 0.7007, 0.1535]], "relaxed_in": "r²SCAN", "starting_structure": "a measured one from the Crystallography Open Database"}, "values": {"conductivity_W_per_m_K": 7.7, "conductivity_by_axis_W_per_m_K": {"a": 6.0, "b": 5.9, "c": 9.8}, "principal_conductivities_W_per_m_K": [5.9, 5.9, 11], "isotopically_pure_conductivity_W_per_m_K": 7.7, "conductivity_in_100_nm_grains_W_per_m_K": 6.7, "conductivity_by_axis_within_one_100_nm_grain_W_per_m_K": {"a": 5.4, "b": 5.1, "c": 8.4}, "frequency_below_which_heat_is_carried_in_100_nm_grains_cm-1": {"50%": 173, "90%": 491}, "percent_of_heat_by_the_lowest_three_branches_in_100_nm_grains": 54, "lattice_thermal_diffusivity_mm2_per_s": 1.8, "isochoric_heat_capacity_MJ_per_m3_K": 4.29, "heat_carriers": {"median_free_path_nm": 9.5, "median_speed_km_per_s": 5.4, "median_lifetime_ps": 1.5, "percent_of_heat_capacity_that_carries_half_the_heat": 1.1}, "frequency_below_which_heat_is_carried_cm-1": {"50%": 147, "90%": 451}, "percent_of_heat_by_frequency_cm-1": {"0 to 100": 25, "100 to 200": 38, "200 to 300": 15, "300 to 400": 9, "400 to 500": 5, "500 to 600": 2, "600 to 700": 2, "over 700": 3}, "percent_of_heat_by_branch": {"1": 15, "2": 26, "3": 20, "4": 5, "5": 3, "6": 2, "7 to 84": 29}, "modes_that_carry_the_most_heat": [{"branch": 2, "at": "q = (0, 1/9, 0)", "equivalent_wavevectors": 2, "frequency_cm-1": 55, "speed_km_per_s": 6.5, "lifetime_ps": 18, "percent_of_heat": 3.4}, {"branch": 3, "at": "q = (0, 0, 1/5)", "equivalent_wavevectors": 2, "frequency_cm-1": 108, "speed_km_per_s": 11, "lifetime_ps": 4.9, "percent_of_heat": 3.1}, {"branch": 3, "at": "q = (0, 1/9, 1/5)", "equivalent_wavevectors": 4, "frequency_cm-1": 133, "speed_km_per_s": 10, "lifetime_ps": 3.1, "percent_of_heat": 2.9}, {"branch": 2, "at": "q = (0, 0, 1/5)", "equivalent_wavevectors": 2, "frequency_cm-1": 63, "speed_km_per_s": 6.7, "lifetime_ps": 12, "percent_of_heat": 2.8}, {"branch": 2, "at": "q = (0, 1/9, 1/5)", "equivalent_wavevectors": 4, "frequency_cm-1": 77, "speed_km_per_s": 6.4, "lifetime_ps": 6.3, "percent_of_heat": 2.2}, {"branch": 1, "at": "q = (0, 0, 1/5)", "equivalent_wavevectors": 2, "frequency_cm-1": 59, "speed_km_per_s": 6.3, "lifetime_ps": 10, "percent_of_heat": 2.1}, {"branch": 3, "at": "q = (1/5, 0, −1/5)", "equivalent_wavevectors": 2, "frequency_cm-1": 88, "speed_km_per_s": 9.9, "lifetime_ps": 3.8, "percent_of_heat": 2.0}, {"branch": 2, "at": "q = (1/5, 1/9, −2/5)", "equivalent_wavevectors": 4, "frequency_cm-1": 101, "speed_km_per_s": 6.0, "lifetime_ps": 5.4, "percent_of_heat": 1.4}], "heat_capacity_weighted_anharmonic_linewidth_percent_of_frequency": 2.6, "cubic_forces_at_classical_thermal_displacements_percent_of_harmonic": 15, "four_phonon_percent_of_heat_carrying_phonons_scattering": 15, "tunnelling_percent_of_conductivity": 20}, "ground_state": {"method": "r²SCAN", "program": "dft", "energy_above_hull_meV_per_atom": 63, "magnetic_order": "none"}, "notes_on_the_results": {"notes": ["The direction of the lowest principal value lies 8° from a.", "The conductivity would be 17% higher without four-phonon scattering, and unchanged in the relaxation-time approximation.", "Our own correction for the longest sound waves, which phono3py's mesh samples poorly, gives 11% of the conductivity.", "The grains' walls are taken to scatter every phonon. The conductivity in grains includes 1.6 W/(m K) of tunnelling, which was calculated again with the walls' scattering added to the modes' widths. The values by axis within one grain include tunnelling.", "Tunnelling isn't calculated again for the mean values without four-phonon scattering and with one isotope of each element, but is held at 1.6 W/(m K).", "By the fitted force constants, the lowest optical mode at Γ is 205 cm⁻¹, moving the atoms mostly along b, with 45% of its kinetic energy on O (27% on O4), 28% on Al and 27% on Si; and the lowest mode of the waves that double the cell, at q = (1/2, 0, 1/2), is 113 cm⁻¹, with 47% of its kinetic energy on O (17% on O1 and 13% on O4), 28% on Si and 24% on Al. A mode can be low because its atoms are heavy, so these shares needn't show which atom is held most loosely.", "A separate calculation of its harmonic spectrum, by frozen waves, found no imaginary mode at its own wavevectors."]}, "run_times": {"this_property": ["Drawing of randomly displaced supercells: 4 s on 4 vCPUs (AMD EPYC).", "r²SCAN single point, 74 runs: from 6 s (84 atoms, 6 k-points) to 22 s (140 atoms, 2×2×2 k-mesh) on 16 vCPUs (AMD EPYC), summing to 14 min.", "r²SCAN DFPT permittivity and Born charges with their ground state (28 atoms, 48 k-points, further k-points of its own for the field's response): 15 s on 16 vCPUs (AMD EPYC).", "phono3py and FourPhonon, phonon Boltzmann transport with three-phonon scattering and randomly sampled four-phonon processes, after a fit of force constants to given forces (28 atoms, 225 three-phonon q-points): 10 min on 16 vCPUs (AMD EPYC).", "Together these used 6.5 vCPU-hours."]}}